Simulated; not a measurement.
{"formula": "Li3PtSc3O8", "space_group": "R-3m", "property": "relaxed structure and formation energy", "method": {"name": "r²SCAN", "program": "dft", "known_error": "On oxides and halides in our tests, it missed measured formation enthalpies by 0.07 eV per atom and volumes by 1% on average. Its competing phases and elements may have used any of our builds. Put on one zero, their energies agreed within 0.13 meV per atom in nine of ten, but about one magnetic run in fifty ended in another state."}, "notes": ["A learned potential took the relaxation's first steps, and DFT finished it. No distortion of lower symmetry was looked for, except any that an order of spins or orbitals brings, so the crystal may be unstable against one.", "The values with spin–orbit coupling rest on a further run, with no atom moved. All the others leave it out.", "The hull is built from a list of measured and predicted phases of these elements, in the same method. Most of those were relaxed by a learned potential and then loosely by DFT, which in a few left the potential's cell as it was.", "In our tests the cohesive energies of 22 transition metals missed by 0.4 eV per atom on average, and a compound carries its elements' errors in proportion.", "A label such as O1 counts that element's sites, in the structure's order.", "The formation energy is relative to bcc Li, fcc Pt, hcp Sc (ferromagnetic in r²SCAN, unlike the real metal; the moments lower that metal by about 40 meV per Sc atom) and O₂ molecules.", "Our list of phases has no other structure of this formula, so none was compared.", "In our tests on compounds of Rh, Ir, Pd, Pt or Au with oxygen or a halogen, the gap in r²SCAN was typically 30 to 50% narrower than HSE06's, which may itself be too wide.", "With spin–orbit coupling a gap in r²SCAN is usually too narrow, so it needn't be nearer the real one than the gap without."], "structure": {"cell": {"a": 6.17, "c": 14.624}, "sites": [["Li", "9d", 0.5, 0, 0.5], ["Pt", "3a", 0, 0, 0], ["Sc", "9e", 0.5, 0, 0], ["O", "6c", 0, 0, 0.2586], ["O", "18h", 0.1602, 0.8398, 0.076]], "relaxed_in": "r²SCAN", "before_relaxation": {"source": "a calculated one from the Alexandria database", "space_group": "R-3m", "cell": {"a": 6.222, "c": 14.87}, "sites": [["Li", "9d", 0.5, 0, 0.5], ["Pt", "3a", 0, 0, 0], ["Sc", "9e", 0.5, 0, 0], ["O", "6c", 0, 0, 0.259], ["O", "18h", 0.1609, 0.8391, 0.0759]]}}, "values": {"formation_energy_eV_per_atom": -2.692, "energy_above_hull_meV_per_atom": 58, "cohesive_energy_eV_per_atom": 5.71, "band_gap_eV": 2.6, "gap_is_direct": true, "least_direct_gap_eV": 2.6, "density_g_per_cm3": 4.95, "volume_Å3_per_atom": 10.72, "magnetic_order": "none", "formation_energy_with_spin_orbit_eV_per_atom": -2.697, "band_gap_with_spin_orbit_eV": 2.46, "least_direct_gap_with_spin_orbit_eV": 2.46, "dimensions_of_bonding": 3, "is_polar": false, "nearest_neighbours_Å": {"Pt–O": 2.04, "Sc–O": 2.09, "Li–O": 2.19}, "neighbours": {"Li": "6 O (4 at 2.19 and 2 at 2.23 Å) [LiO₆ octahedron, angles 85 to 95°]", "Pt": "6 O at 2.04 Å [PtO₆ octahedron, angles 87 to 93°]", "Sc": "6 O (2 at 2.09 and 4 at 2.13 Å) [ScO₆ octahedron, angles 82 to 98°]", "O1": "3 Sc at 2.09 Å and 3 Li at 2.23 Å", "O2": "1 Pt at 2.04 Å, 2 Sc at 2.13 Å and 2 Li at 2.19 Å"}, "shortest_distances_of_other_pairs_Å": {"Li–Pt": 3.02, "Li–Sc": 3.02, "Li–Li": 3.09, "Pt–Sc": 3.09, "Sc–Sc": 3.09}, "lowest_mixture_of_other_formulas": [{"formula": "Li2PtO3", "space_group": "C2", "share_of_atoms": 0.4, "formation_energy_eV_per_atom": -1.495, "structure_is_from": "the Materials Project"}, {"formula": "Sc2O3", "space_group": "Ia-3", "share_of_atoms": 0.333, "formation_energy_eV_per_atom": -3.857, "structure_is_from": "the Materials Project"}, {"formula": "LiScO2", "space_group": "I4_1/amd", "share_of_atoms": 0.267, "formation_energy_eV_per_atom": -3.247, "structure_is_from": "the Materials Project"}], "energy_above_that_mixture_meV_per_atom": 58}, "notes_on_the_results": {"notes": ["Through its 6 O, Li shares edges with 4 Li, 2 Pt and 4 Sc, and corners with 6 Sc. Through its 6 O, Pt shares edges with 6 Li and 6 Sc. Through its 6 O, Sc shares edges with 4 Li, 2 Pt and 4 Sc, and corners with 6 Li.", "No moments survive from a start with parallel spins.", "The band gap is direct, at the zone-boundary point k = (0, 0.5, 1). Here k is in the reciprocal axes of the conventional cell."]}, "run_times": {"relaxation_and_ground_state": ["The learned potential PET-MAD, first guess at the structure, which DFT may not use (15 atoms): 13 s on 4 vCPUs (AMD EPYC).", "r²SCAN single point, 3 runs (15 atoms): from 6 s (50 k-points) to 12 s (4×4×4 k-mesh, spin-polarised) on 4 vCPUs (Intel Xeon), summing to 29 s.", "r²SCAN relaxation (15 atoms, 4×4×4 k-mesh, 6 steps): 13 s on 4 vCPUs (Intel Xeon).", "r²SCAN single point with band energies, 3 runs (15 atoms, 4×4×4 k-mesh): from 13 s (bands at 28 k-points) to 19 s (bands at 60 k-points) on 4 vCPUs (Intel Xeon), summing to 45 s.", "r²SCAN+SOC single point with band energies, 2 runs (15 atoms, 50 k-points): 6 s (with a search for the band edges over many further k-points) and 9 s (bands at 9 k-points) on 16 vCPUs (Intel Xeon).", "Together these used 11 vCPU-minutes."]}}